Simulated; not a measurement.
{"film": "amorphous InGaZnO₄ (cooled at 270 K/ps)", "defect": "one H in an oxygen vacancy", "method": "Plane-wave PAW DFT in VASP 6.6.1, with the potentials In_d, Ga_d_GW, Zn, O and H, at 450 eV, in a periodic amorphous cell of about 72 metal atoms, made self-consistent at the one k-point (¼, ¼, ¼). Each run begins with a rough one in PBEsol, which in a charged cell gives a BRMIX warning, as it starts from neutral atoms. Every run is a single point at a structure that r²SCAN relaxed in our DFT code, in a cell that a learned potential had quenched. A defect's structure is a minimum from a search about one site. It needn't be the lowest there, nor its charge the stable one. The cell has one defect for about 100 O, and a uniform background cancels any charge. Its O are matched to the perfect film's by the least movement, which also names any vacant site, and a distance from the defect is from the nearest of that site and its H. r²SCAN and LAK are meta-GGAs, and HSE06 is a screened hybrid. A shift is a core electron's binding energy, as XPS sees it, less its element's mean in the perfect cell. An initial-state shift has no hole, and is that of the depth of r²SCAN's 1s level, for the metals too. A shift with the hole comes from the cost in total energy of taking an electron from one atom's O 1s, In 3d, Ga 2p or Zn 2p shell and out of the cell, while the valence electrons relax, without spin, and the atoms and the other core electrons are held. That cost less the 1s level's depth is set against its mean over eight O, or two atoms of that metal, drawn at random from the perfect cell, and the difference is added to the initial-state shift. A defect's cell is aligned with the perfect one on the levels of the half of the atoms that lie furthest from the defect. The atoms described are any hydroxyl's O, the nearest metal to any H on metal and, where electrons are trapped, the nearby metal or pair of metals whose spheres gain most s electrons in r²SCAN. Beside an H, those must also match the metals that hold the electrons in our DFT code. If that leaves no O or no metal, the most changed one is added, which is that within 4 Å whose 1s level the defect moves most, up or down. In, Ga and Zn count as bonded to O within 2.65, 2.35 and 2.5 Å, and to H within 2.45, 2.2 and 2.25, and H to O within 1.3.", "film's_making": "The film is modelled by 8 cubic, periodic and stoichiometric cells of 168 atoms, with no surface and no hydrogen of their own. A learned potential cooled each from a melt, at 270 K/ps from 1,900 to 700 K, at no pressure. r²SCAN relaxed the cells to zero pressure, though a cube keeps a shear stress of about 1 GPa, and aged them: it put a vacancy (neutral, and +2) or a proton at each O, or a hydride beside each metal atom, relaxed, undid that and relaxed again, and kept any form that was over 0.04 eV lower with no O–O or metal–metal bond. A wider search can still find lower ones. A sputtered or ALD film isn't made so, and its structure may differ.", "known_errors": "An initial-state shift can have the wrong sign beside a defect: in our first 450 or so defects, r²SCAN's hole added 0.4 to 1.0 eV at a hydroxyl, and took 0.3 to 1.0 eV from a metal with trapped electrons, 0.2 ± 0.1 from a hydride's metal and 0.1 ± 0.2 from an O beside a vacancy. Beside a charged defect that was alone, with no free carriers, the shifts would be roughly 0.2 eV higher for each positive charge and lower for each negative one, which can be 100% of them, and that isn't added. The few drawn atoms leave the zero of the shifts with a hole unsure by about 0.04 eV, or 8% of a shift of 0.5 eV. In five defects' cells, a cutoff of 600 eV or four k-points moved r²SCAN's shifts by at most 0.01 eV, or 2% of their mean size. Between gases, such shifts were within about 5% of those of PySCF with all electrons, though each metal had only two or three gases. No larger cell was tried, and no second code has repeated a film.", "lab_check": "Against hydroxyls' measured O 1s shifts in eight crystalline hydroxides and oxyhydroxides, r²SCAN's were 14% (0.16 eV) off on average, mostly too small, which passes our bar of 25%. LAK's and HSE06's were 12% off. In amorphous InGaZnO₄, ZnGa₂O₄ and ZnAl₂O₄, seven separations of O 1s from a metal's line, less the same in that metal's own oxide, were 92% (0.23 eV) off in r²SCAN, which misses that bar, though the sources themselves scatter by 0.1 to 0.3 eV. The shifts of metal–metal bonds in GaSe and InSe had the right sign and were 33% too small, but are too few for a test. No shift at a vacancy or a hydride was checked.", "series": "XPS shifts: single H atoms in oxygen vacancies in amorphous InGaZnO₄ (cooled at 270 K/ps)", "cell": {"name": "cell 7, site 137", "atoms_with_no_defect": "In24 Ga24 Zn24 O96", "side_Å": 12.9, "film's_density_g/cm³": 5.75}, "charge": "+1", "hydrogen_is": "H on metal", "metals_about_the_vacant_site_in_the_perfect_film": "In2Zn2", "atoms_within_4_Å_of_the_defect_or_described_below,_by_their_numbers_in_this_cell,_xyz_in_Å": "the vacant site: 0.31 0.18 0.27; H 167: 0.00 0.00 0.00; Zn 54: 0.47 -1.17 -1.25; Zn 65: -1.30 1.32 0.08; In 18: -0.07 -0.54 2.22; O 81: 2.10 -0.46 2.23; O 154: -1.19 -2.13 1.43; O 84: -0.25 2.91 0.89; O 102: -1.99 0.60 2.05; O 137: -2.88 -0.19 -0.69; O 72: -0.99 2.16 -1.83; O 107: 1.35 -2.70 -0.40; O 117: 1.43 -0.40 -2.72; O 135: 3.30 -0.26 -0.51; O 141: -1.05 -2.12 -2.07; O 140: 2.05 2.30 -1.37; Zn 61: 2.20 -2.23 1.33; Ga 42: 2.65 0.69 -1.99; O 123: 0.39 1.08 3.60; Zn 53: 0.49 3.43 -0.92; In 21: -3.03 -1.25 1.15; In 15: 3.61 0.82 1.21; Ga 31: -2.51 -1.08 -2.29; In 5: 0.79 2.87 2.63; O 125: 2.74 2.54 2.05; O 150: -3.02 2.48 0.09", "about_this_form": ["The film doesn't go back once this defect is undone, so its changes include a lasting rearrangement."], "atoms": [{"line": "O 1s of atom 140", "is": "the most changed O within 4 Å", "neighbours_(and_how_many_O_each_metal_has)": "Ga at 1.83 Å (4 O), Ga at 1.85 Å (4 O), Zn at 1.98 Å (5 O)", "from_the_defect_Å": 3.2, "in_the_perfect_film": "Ga at 1.90 Å (4 O), Ga at 1.91 Å (4 O), Zn at 2.11 Å (5 O), In at 2.27 Å (5 O)", "moved_from_there_Å": 0.25, "initial-state_shift_in_r²SCAN_eV": -0.2, "of_which_the_change_from_the_perfect_film_eV": -0.56, "shift_with_the_hole_eV": {"r²SCAN": 0.11, "LAK": 0.11, "HSE06": 0.1}}, {"line": "Zn 2p of atom 54", "is": "the nearest metal to an H on metal", "neighbours": "O at 1.92, 1.96 and 1.97 Å; H at 1.78 Å; nearest metal Ga at 2.97 Å", "from_the_defect_Å": 1.78, "in_the_perfect_film": "O at 1.93, 1.98, 1.98 and 2.00 Å; nearest metal Ga at 3.04 Å", "moved_from_there_Å": 0.1, "initial-state_shift_in_r²SCAN_eV": 0.26, "of_which_the_change_from_the_perfect_film_eV": 0.54, "shift_with_the_hole_eV": {"r²SCAN": -0.08, "LAK": -0.09, "HSE06": -0.08}}], "other_atoms_within_4_Å": {"columns": "the atom (and its neighbours), its distance from the defect in Å, its initial-state shift in r²SCAN, and the change in that from the perfect film, in eV", "rows": ["Zn 65 (5 O and 1 H, was 6 O) 1.85 0.29 0.47", "In 18 (5 O and 1 H, was 6 O) 2.11 0.39 0.47", "O 81 (In3Zn) 2.72 0.39 0.10", "O 154 (In3Zn) 2.83 -0.13 -0.07", "O 84 (InZn3) 2.86 -0.27 0.02", "O 102 (In3Zn2) 2.92 -0.10 0.17", "O 137 (In2GaZn) 2.97 0.64 0.01", "O 72 (GaZn3) 3.00 -0.09 -0.04", "O 107 (InGaZn2) 3.05 0.05 0.01", "O 117 (GaZn2) 3.10 -0.46 0.04", "O 135 (InGaZn) 3.12 0.06 0.15", "O 141 (Ga2Zn) 3.14 0.08 -0.09", "Zn 61 (4 O) 3.24 -0.05 -0.03", "Ga 42 (4 O) 3.30 -0.28 -0.23", "O 123 (In4) 3.45 0.20 0.06", "Zn 53 (5 O) 3.46 -0.20 -0.23", "In 21 (5 O) 3.47 0.11 0.06", "In 15 (5 O) 3.48 0.38 0.09", "Ga 31 (4 O) 3.57 0.02 -0.07", "In 5 (4 O) 3.61 -0.02 -0.14", "O 125 (In2Ga) 3.82 0.36 -0.08", "O 150 (InZn3) 3.91 -0.11 -0.06"]}, "initial-state_shifts_in_r²SCAN_of_the_cell's_95_O": {"mean_change_from_the_perfect_film_of_the_14_within_4_Å_eV": -0.02, "greatest_eV": {"here": 0.79, "at_the_same_sites_in_the_perfect_film": 0.7}, "number_over_+0.8_eV": {"here": 0, "at_the_same_sites_in_the_perfect_film": 0}}, "rough_addition_to_the_shifts_beside_the_defect_if_it_were_alone,_with_no_background_or_free_carriers,_as_a_point_charge_in_the_film's_calculated_static_permittivity_eV": 0.21, "mean_seconds_for_one_hole_on_16_vCPUs,_with_the_last_two_starting_from_r²SCAN's_orbitals": {"the start in PBEsol": 214, "r²SCAN": 392, "LAK": 482, "HSE06": 2686}, "run_times": ["r²SCAN ground state, with core levels and field gradients, in VASP, 2 runs (168 atoms): 680 to 709 s each on 16 vCPUs (AMD EPYC, Intel Xeon).", "single points with a core hole in r²SCAN, then LAK, then HSE06, in VASP, 2 runs (168 atoms): 3,646 to 3,905 s each on 16 vCPUs (AMD EPYC, Intel Xeon).", "LAK ground state, with core levels and field gradients, in VASP (168 atoms): 982 s on 16 vCPUs (AMD EPYC).", "HSE06 ground state, with core levels and field gradients, in VASP (168 atoms): 4,352 s on 16 vCPUs (AMD EPYC)."]}